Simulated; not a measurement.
{"formula": "La8RuGa2", "space_group": "C2/m", "property": "orbital make-up of the electronic states", "method": {"name": "r²SCAN, with Löwdin's projections of the states", "program": "our DFT code", "known_error": "In our tests on 61 crystals, our DFT code and VASP agreed within 0.05 eV on a centre and 1 point on a share nine times in ten, but another choice of orbitals often changes a share by 10 to 60% of itself, and typically moves a centre by 0.1 eV, or by 0.3 for an early metal's d and 0.7 for a metal's p."}, "notes": ["Our DFT code projects the states on free atoms' orbitals, made orthogonal by Löwdin's method, and our own script averages over energy, so counts and shares are approximate.", "A shell's centre is the mean energy of the middle 80% of its filled states, over all its element's atoms, and its marks are the means around their 10% and 90% points. Its count includes its share of the bonds, so a formally empty shell has one too.", "Energies are from the Fermi level, and states are counted down to −12 eV, or −17 for La 5d, Ga 4s and Ga 4p. A shell may have gaps between its marks, so its centre is a mean and needn't be a level. Weight in a distant band can pull a mark far out, and the centre too.", "Densities of states are of both spins, and are converged to about 5%, except beside narrow peaks and in dips. Those at the Fermi level are averaged over about 0.1 eV, so beside a steep edge they take in its tail.", "The rest of the states lies in shells that aren't named, such as most elements' outer s, or in no orbital, as between the atoms. Most metals' empty p shells aren't projected on, so their neighbours' counts and shares take in part of that weight.", "The d shell of La is wide enough to take in part of the neighbours' states, so its weight in the filled states and at the Fermi level can be too high.", "The f shell of La is empty in the free atom, so its count is mixed in from other states, and its weight in the filled states and at the Fermi level depends much on the projection."], "values": {"filled_shells": {"La 5d": {"electrons_per_atom": 2.3, "centre_eV": -1.4, "lower_mark_eV": -3.7, "upper_mark_eV": -0.3}, "La 4f": {"electrons_per_atom": 0.2, "centre_eV": -1.1, "lower_mark_eV": -2.6, "upper_mark_eV": -0.2}, "Ru 4d": {"electrons_per_atom": 7.3, "centre_eV": -2.12, "lower_mark_eV": -2.7, "upper_mark_eV": -1.1}, "Ga 4s": {"electrons_per_atom": 1.2, "centre_eV": -5.85, "lower_mark_eV": -6.0, "upper_mark_eV": -5.4}, "Ga 4p": {"electrons_per_atom": 2.1, "centre_eV": -1.37, "lower_mark_eV": -2.3, "upper_mark_eV": -0.6}}, "states_at_the_fermi_level_per_eV_per_atom": 0.75, "mean_states_per_eV_per_atom_in_ranges_from_the_fermi_level": {"−1.5 to 0 eV": 1.0, "−0.3 to 0 eV": 0.75, "0 to 0.3 eV": 0.94, "0 to 1.5 eV": 1.35}, "shares_at_the_fermi_level_percent": {"La 5d": 72, "La 4f": 9, "Ru 4d": 5, "Ga 4p": 4, "the rest": 10}, "states_at_the_fermi_level_per_eV_per_atom_of_its_element": {"La 5d": 0.74, "La 4f": 0.093, "Ru 4d": 0.41, "Ga 4s": 0.015, "Ga 4p": 0.16}}, "structure": {"cell": {"a": 18.786, "b": 5.361, "c": 6.902, "beta": 109.96}, "sites": [["La", "4i", 0.0902, 0, 0.4116], ["La", "4i", 0.1541, 0, 0.9318], ["La", "4i", 0.2877, 0, 0.7357], ["La", "4i", 0.491, 0, 0.2123], ["Ru", "2a", 0, 0, 0], ["Ga", "4i", 0.323, 0, 0.3062]], "relaxed_in": "r²SCAN", "starting_structure": "a calculated one from the Alexandria database"}, "ground_state": {"method": "r²SCAN", "program": "our DFT code", "energy_above_hull_meV_per_atom": 53, "magnetic_order": "none"}, "notes_on_the_results": {"notes": ["Within 1.5 eV of the Fermi level the density of states, per eV and atom and averaged over about 0.1 eV, is highest (2.33) at the upper end of that range. Within 1.5 eV of the Fermi level it is lowest (0.69) at −0.10 eV."]}, "run_times": {"this_property": ["Our DFT code, r²SCAN single point with density of states (11 atoms, 294 k-points, 1,690-point k-mesh for the density of states): 91 s on 16 vCPUs (AMD EPYC)."]}}